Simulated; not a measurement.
{"material": "amorphous Si₈₈Zr₁₂ oxynitride with 83% N", "nominal_atomic_percent": {"N": 48.61, "O": 9.96, "Si": 36.46, "Zr": 4.97}, "how_its_cells_were_made": "The learned potential PET-MAD-S 1.6 cooled 6 melts of about 99 atoms (starting temperature 3500 to 4200 K) at 77 to 92 K/ps, with its pressure corrected to DFT's, to 45% of their starting temperature, and then to 300 K in a few ps. VASP, in r²SCAN+rVV10 without spin, then relaxed each glass's atoms and volume at 0 K. Springs kept the hot anions from pairing. So fast a quench leaves more disorder than a real glass has, and the composition may really crystallise or unmix.", "cell": "Number 2 of 6. One cell's values scatter about the glass's.", "atoms_in_the_cell": {"N": 48, "O": 10, "Si": 36, "Zr": 5}, "structure": {"method": "A learned potential's quench, last relaxed in r²SCAN+rVV10 by our DFT code.", "cubic_cell_side_angstrom": 10.421, "positions_angstrom": {"N": [[3.71, 9.07, 8.23], [3.33, 9.37, 5.33], [7.35, 1.1, 8.46], [9.41, 1.46, 0.75], [6.8, 7.83, 1.58], [5.86, 9.25, 9.81], [7.86, 5.21, 1.47], [8.48, 0.17, 2.91], [3.09, 6.46, 7.47], [9.17, 7.34, 2.86], [5.95, 4.93, 6.4], [2.34, 3.41, 3.26], [7.27, 9.26, 7.47], [5.91, 10.39, 2.2], [1.51, 8.23, 3.72], [1.11, 2.24, 9.43], [1.52, 1.7, 1.56], [3.31, 3.54, 8.14], [7.74, 7.07, 5.83], [4.45, 6.83, 10.02], [0.1, 6.63, 5.32], [9.71, 7.36, 7.95], [2.53, 0.98, 7.13], [8.97, 4.87, 9.33], [3.07, 6.09, 4.09], [10.12, 2.87, 7.21], [10.02, 6.7, 0.3], [7.05, 2.75, 2.52], [9.12, 0.96, 5.81], [4.34, 8.25, 3.04], [5.34, 7.44, 5.63], [7.24, 6.83, 9.34], [4.6, 1.23, 8.97], [2.82, 4.21, 0.39], [7.13, 2.69, 5.41], [1.32, 8.93, 6.86], [2.39, 6.84, 1.39], [9.83, 2.59, 3.4], [8.9, 4.97, 6.83], [1.18, 4.84, 8.47], [0.9, 0.64, 4.19], [10.29, 10.01, 8.95], [8.22, 9.6, 0.18], [0.74, 9.39, 1.01], [6.77, 5.65, 3.63], [3.52, 9.91, 0.54], [2.98, 0.01, 2.82], [4.77, 4.74, 1.81]], "O": [[4.37, 2.12, 1.85], [2.21, 4.56, 5.84], [9.66, 9.06, 4.81], [6.48, 1.66, 0.36], [4.51, 3.71, 4.59], [0.0, 3.94, 1.0], [5.0, 2.13, 6.57], [1.66, 7.81, 9.4], [6.13, 3.55, 8.99], [6.17, 9.65, 5.13]], "Si": [[2.55, 4.86, 7.42], [6.11, 7.63, 10.36], [7.42, 9.51, 1.79], [3.35, 7.48, 8.77], [3.71, 5.7, 0.74], [10.02, 4.33, 8.03], [3.77, 1.98, 7.69], [2.8, 9.75, 6.94], [6.53, 4.46, 2.35], [10.21, 7.74, 4.03], [2.07, 3.61, 9.37], [3.06, 4.45, 4.41], [1.11, 2.13, 3.21], [8.96, 6.73, 9.35], [2.85, 7.31, 2.97], [4.79, 8.69, 4.66], [9.78, 10.23, 0.18], [2.11, 9.84, 4.11], [0.36, 2.4, 0.5], [4.39, 10.03, 9.5], [2.08, 0.08, 1.35], [0.46, 8.58, 8.24], [9.34, 5.07, 0.62], [1.04, 7.65, 0.6], [3.45, 3.45, 1.83], [8.66, 1.84, 2.34], [5.65, 3.41, 5.72], [4.34, 9.71, 2.08], [7.3, 9.87, 9.07], [6.38, 6.11, 5.23], [6.15, 1.96, 9.26], [9.25, 6.59, 6.43], [7.74, 6.65, 2.47], [5.91, 1.65, 1.84], [6.73, 8.36, 6.23], [9.59, 0.18, 4.34]], "Zr": [[0.42, 1.07, 7.53], [2.05, 7.07, 5.7], [7.03, 5.05, 8.18], [9.08, 3.12, 5.4], [7.14, 0.8, 6.41]]}}, "density": {"method": "The volume that VASP's r²SCAN+rVV10 gave after the learned potential's quench.", "known_error": "It was 4% from the measured density (root mean square) in 45 oxide glasses and dense films.", "g_per_cm3": 3.37}, "thermal_conductivity": {"method": "Calculated by the harmonic theory of Allen and Feldman, in r²SCAN+rVV10 without spin, by our plane-wave PAW DFT code. That relaxed the cell's atoms again at its volume, to 0.003 eV/Å, and found its force constants by perturbation theory, at 500 eV and Γ. They were interpolated to 4×4×4 wavevectors, with the long-ranged forces of the Born charges. A mode's diffusivity sums its couplings to the others by the heat flux, and we gave that sum's delta function a Gaussian's standard deviation of 1.8 meV, which is four spacings of the lower half of the modes. The modes have Bose–Einstein statistics, and the structure is frozen at every temperature. Anharmonicity, the long free paths of sound waves, any electrons' heat and a film's interfaces are left out.", "known_error": "It usually reads low, and it failed its check on films. For about 55 bulk oxide glasses at room temperature, it gave a median 0.8 of the measured value, and 0.65 to 1.1 for eight in ten. About a quarter of those were measured as diffusivities, which we multiplied by our own heat capacities. For 19 oxide and nitride films the median was 0.8 too, but that range was 0.5 to 1.6, and it predicted the changes between one laboratory's films no better than assuming none. In–Zn and In–Ga–Zn oxides read 0.45 to 0.75, and no oxide of Hf or Zr could be checked. Other temperatures are nearly unchecked, and the cold values can be much lower still, as Si₃N₄'s was at 100 K.", "cautions": ["Some of these results are doubtful; see the notes after them."], "at_300_k_w_per_m_k": 1.15, "along_x_y_and_z_at_300_k_w_per_m_k": [1.12, 1.15, 1.18], "by_temperature_w_per_m_k": {"100 K": 0.429, "150 K": 0.682, "200 K": 0.88, "250 K": 1.03, "300 K": 1.15, "400 K": 1.31, "500 K": 1.4, "600 K": 1.46}, "notes_on_the_results": {"cautions": ["In this cell, halving or doubling the Gaussian changes the value at 100 K by 12%."]}}, "dielectric_response": {"method": "Perturbation theory in r²SCAN+rVV10 by our DFT code, on a shifted 2×2×2 mesh, with the ions' part from the harmonic modes at Γ. One soft mode can dominate that part in a cell.", "known_error": "These weren't themselves checked against measurements. In 356 oxide cells both constants were a median 2% above those of a method in VASP, whose static constant erred by about 25% against measured oxides. That one was 1.6 to 1.8 times too high for five of nine films with much La or Zr, and only 0.4 to 0.6 of the four highest measured constants, those of Nb₂O₅, SrTa₂O₆, LaLuO₃ and a bismuth borate.", "electronic_dielectric_constant": 4.27, "static_dielectric_constant": 9.47, "mean_born_charges_e": {"N": -2.51, "O": -2.15, "Si": 3.35, "Zr": 4.22}}, "run_times": ["r²SCAN+rVV10 relaxation, perturbation theory with a field and Allen–Feldman sums in our DFT code (99 atoms): 357 s on 16 vCPUs (AMD EPYC)."]}